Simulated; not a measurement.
{"formula": "Y8NiAg2", "space_group": "Cm", "property": "a calculation that gave no result", "of": {"calculation": "the spins' linear response", "settings": {"transition": "Curie", "functional": "r2SCAN"}}, "method": {"name": "the spins' linear response, for the crystal as relaxed in r²SCAN", "program": "dft"}, "caution": "The crystal's structure or ground state is in some doubt; see the notes after the results.", "structure": {"cell": {"a": 7.367, "b": 16.248, "c": 6.041, "beta": 121.69}, "sites": [["Y", "2a", 0, 0, 0], ["Y", "2a", 0.4642, 0, 0.6644], ["Y", "4b", 0.0075, 0.1153, 0.5177], ["Y", "4b", 0.2356, 0.3025, 0.8559], ["Y", "4b", 0.4673, 0.1129, 0.1786], ["Ni", "2a", 0.7434, 0, 0.1706], ["Ag", "4b", 0.241, 0.2225, 0.3558]], "relaxed_in": "r²SCAN", "starting_structure": "a calculated one from the Alexandria database"}, "ground_state": {"method": "r²SCAN", "program": "dft", "energy_above_hull_meV_per_atom": 92, "magnetic_order": "ferromagnetic", "kind_of_order_is_decided_in_this_method": false}, "notes_on_the_results": {"notes": ["The calculation in r²SCAN gave no ordering temperature. The response couldn't be completed, as happens where a moment dies on the finer mesh or the state is unstable, so there are no values.", "The remaining notes are on the crystal's structure and ground state.", "The magnetic order is undecided, since the lowest states are too close to rank with confidence. DFT often gives a metal weak moments that the real one lacks, so this one's may not be real."]}, "run_times": {"this_calculation": ["r²SCAN single point (11 atoms, 48 k-points, spin-polarised, light settings): 56 s on 4 vCPUs (Intel Xeon).", "r²SCAN single point with exchange couplings, stopped by an error (11 atoms, 325 k-points, spin-polarised): 20 min on 16 vCPUs (Intel Xeon).", "Together these used 5.3 vCPU-hours."]}}